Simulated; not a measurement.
{"formula": "La5ScMg4", "space_group": "P4/mmm", "property": "electric field gradients and quadrupole couplings", "method": {"name": "r²SCAN", "program": "dft", "known_error": "In our tests on 74 crystals, none a known magnet or with a U, 83 quadrupole couplings lay typically 10% from the measured ones, but small ones can be far off, and in four salts with nearly degenerate d orbitals Fe's Mössbauer splittings were mostly 1.6 to 3 times too large."}, "notes": ["The gradients are for atoms at rest. Vzz is the tensor's principal value of largest size. A coupling is the size of eQVzz/h, for the isotope's tabulated quadrupole moment Q (Stone, IAEA, INDC(NDS)-0833, 2021). A site's number counts its element's sites in the structure's order.", "The gradients are those of the magnetic state, whose order, uneven filling of the orbitals or slight distortion can give a site a gradient or an asymmetry that the structure's symmetry forbids. Where it makes a site's atoms differ, the largest is given. An NQR line leaves out the hyperfine field of that order, which would split it."], "caution": "The crystal's structure or ground state is in some doubt; see the notes after the results.", "values": {"sites": {"La1": {"Vzz_1e21_V_per_m2": -0.35, "asymmetry": 0.0, "isotope": "139La", "quadrupole_coupling_size_MHz": 1.72, "highest_NQR_line_MHz": 0.37}, "La2": {"Vzz_1e21_V_per_m2": -0.09, "asymmetry": 0.0, "isotope": "139La", "quadrupole_coupling_size_MHz": 0.468, "highest_NQR_line_MHz": 0.1}, "La3": {"Vzz_1e21_V_per_m2": -2.85, "asymmetry": 0.0, "isotope": "139La", "quadrupole_coupling_size_MHz": 14.2, "highest_NQR_line_MHz": 3.04}, "Sc": {"Vzz_1e21_V_per_m2": 1.64, "asymmetry": 0.0, "Vzz_axis": "along c", "isotope": "45Sc", "quadrupole_coupling_size_MHz": 8.7, "highest_NQR_line_MHz": 1.86}, "Mg1": {"Vzz_1e21_V_per_m2": 0.04, "asymmetry": 0.0, "isotope": "25Mg", "quadrupole_coupling_size_MHz": 0.213, "highest_NQR_line_MHz": 0.064}, "Mg2": {"Vzz_1e21_V_per_m2": -0.27, "asymmetry": 0.0, "isotope": "25Mg", "quadrupole_coupling_size_MHz": 1.31, "highest_NQR_line_MHz": 0.394}}}, "structure": {"cell": {"a": 3.951, "c": 20.218}, "sites": [["La", "1a", 0, 0, 0], ["La", "2g", 0, 0, 0.1997], ["La", "2g", 0, 0, 0.3981], ["Sc", "1d", 0.5, 0.5, 0.5], ["Mg", "2h", 0.5, 0.5, 0.0993], ["Mg", "2h", 0.5, 0.5, 0.3004]], "relaxed_in": "r²SCAN", "starting_structure": "a calculated one from the Alexandria database"}, "ground_state": {"method": "r²SCAN", "program": "dft", "energy_above_hull_meV_per_atom": 26, "magnetic_order": "ferrimagnetic", "kind_of_order_is_decided_in_this_method": false}, "notes_on_the_results": {"notes": ["At La1, La2, La3, Mg1 and Mg2, a coarser mesh of k-points may change the gradient by up to a quarter, or by 0.04 × 10²¹ V/m² where it is small.", "The remaining notes are on the crystal's structure and ground state.", "The magnetic order is undecided, since the lowest states are too close to rank with confidence. DFT often gives a metal weak moments that the real one lacks, so this one's may not be real."]}, "run_times": {"this_property": ["r²SCAN single point with electric field gradients, 2 runs (10 atoms, spin-polarised): 39 s (576 k-points) and 67 s (1,350 k-points) on 16 vCPUs (AMD EPYC)."]}}